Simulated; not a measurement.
{"formula": "Sc4PdAu2Ga", "space_group": "R-3m", "property": "phonon-limited electrical resistivity", "method": {"name": "An attempt at harmonic phonons and their coupling to the electrons by linear response in r²SCAN, without spin–orbit coupling", "program": "dft", "known_error": "In our tests, several metals that have been made had an imaginary phonon in PBEsol, and of the 48 that didn't, three had one in r²SCAN."}, "structure": {"cell": {"a": 4.748, "c": 23.22}, "sites": [["Sc", "6c", 0, 0, 0.1226], ["Sc", "6c", 0, 0, 0.3731], ["Pd", "3a", 0, 0, 0], ["Au", "6c", 0, 0, 0.2465], ["Ga", "3b", 0, 0, 0.5]], "relaxed_in": "r²SCAN", "starting_structure": "a calculated one from the Alexandria database"}, "values": {"resistivity_300K_microohm_cm": null}, "ground_state": {"method": "r²SCAN", "program": "dft", "energy_above_hull_meV_per_atom": 10, "magnetic_order": "none"}, "notes_on_the_results": {"notes": ["No value is given. In r²SCAN it has an imaginary harmonic phonon, of 3.6i meV at q = (0, 0.5, 1) in the reciprocal axes of the cell that is given. The crystal may distort, or be held by its atoms' own motion, or the functional may be wrong. A mode this small can also come from too few k-points. In that phonon, Au has 41% of the atoms' mean square displacement, Pd 32%, Sc 16% and Ga 10%. That displacement is 100% in the plane of a and b. Of the mean square motion between Au and its nearest neighbours (Sc), 9% is along the bonds and the rest across them. Spin–orbit coupling is left out, which may matter with Au."]}, "run_times": {"this_property": ["r²SCAN single point, 2 runs (8 atoms): 9 s (64 k-points) and 26 s (784 k-points) on 4 vCPUs (Intel Xeon).", "r²SCAN relaxation (8 atoms, 256 k-points, 2 steps): 23 s on 4 vCPUs (Intel Xeon).", "r²SCAN DFPT electron–phonon coupling with its ground state, Boltzmann resistivity and Eliashberg equations, stopped early after an imaginary phonon (8 atoms, 128 k-points, 16-point q-mesh): 1.7 min on 60 vCPUs (Intel Xeon).", "Together these used 1.7 vCPU-hours."]}}